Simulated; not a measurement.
{"formula": "La2Ru2Ga3", "space_group": "P-1", "property": "relaxed structure and formation energy", "method": {"name": "r²SCAN", "program": "dft", "known_error": "On alloys and other crystals with few anions or none in our tests, it missed measured formation enthalpies by 0.05 eV per atom and volumes by 1.5% on average. Its competing phases and elements may have used one too. Put on one zero, their energies agreed within 0.13 meV per atom in nine of ten, but about one magnetic run in fifty ended in another state."}, "notes": ["The hull is built from a list of measured and predicted phases of these elements, in the same method. Most of those were relaxed by a learned potential and then loosely by DFT, which in a few left the potential's cell as it was.", "In our tests the cohesive energies of 22 transition metals missed by 0.4 eV per atom on average, and a compound carries its elements' errors in proportion.", "The states at the Fermi level are averaged over about 0.1 eV.", "A label such as Ga1 counts that element's sites, in the structure's order.", "The formation energy is relative to double hcp La, hcp Ru and α-Ga."], "structure": {"cell": {"a": 4.103, "b": 5.433, "c": 7.297, "alpha": 70.64, "beta": 75.35, "gamma": 70.74}, "sites": [["La", "2i", 0.3825, 0.5262, 0.7592], ["Ru", "2i", 0.3975, 0.0326, 0.2073], ["Ga", "1a", 0, 0, 0], ["Ga", "2i", 0.1333, 0.1508, 0.5591]], "relaxed_in": "r²SCAN", "before_relaxation": {"source": "a calculated one from the Alexandria database", "space_group": "P-1", "cell": {"a": 4.139, "b": 5.455, "c": 7.35, "alpha": 69.87, "beta": 75.19, "gamma": 70.36}, "sites": [["La", "2i", 0.3776, 0.5262, 0.7614], ["Ru", "2i", 0.3945, 0.037, 0.2067], ["Ga", "1a", 0, 0, 0], ["Ga", "2i", 0.1307, 0.1577, 0.5592]]}}, "values": {"formation_energy_eV_per_atom": -0.575, "energy_above_hull_meV_per_atom": 50, "cohesive_energy_eV_per_atom": 4.71, "band_gap_eV": 0.0, "states_at_fermi_level_per_eV_per_atom": 0.48, "unenhanced_sommerfeld_coefficient_mJ_per_K2_per_mol_of_atoms": 1.13, "density_g_per_cm3": 8.0, "volume_Å3_per_atom": 20.43, "magnetic_order": "none", "dimensions_of_bonding": 3, "is_polar": false, "nearest_neighbours_Å": {"Ru–Ga": 2.54, "La–Ru": 2.81}, "neighbours": {"La": "4 Ru (2 at 2.81 to 2.92 and 2 at 3.31 to 3.47 Å), 8 Ga at 3.11 to 3.46 Å and 2 La at 3.74 and 3.77 Å", "Ru": "5 Ga at 2.54 to 2.72 Å, 4 La (2 at 2.81 to 2.92 and 2 at 3.31 to 3.47 Å) and 1 Ru at 3.04 Å", "Ga1": "4 Ru (2 at 2.54 and 2 at 2.57 Å), 2 Ga at 3.00 Å and 6 La (2 at 3.33, 2 at 3.44 and 2 at 3.46 Å) [distorted icosahedron]", "Ga2": "3 Ru (1 at 2.62, 1 at 2.66 and 1 at 2.72 Å), 3 Ga (1 at 2.69, 1 at 2.98 and 1 at 3.00 Å) and 5 La at 3.11 to 3.38 Å"}, "lowest_mixture_of_other_formulas": [{"formula": "LaRuGa2", "space_group": "Pnma", "share_of_atoms": 0.571, "formation_energy_eV_per_atom": -0.643, "structure_is_from": "OQMD"}, {"formula": "LaRuGa", "space_group": "P4/nmm", "share_of_atoms": 0.429, "formation_energy_eV_per_atom": -0.601, "structure_is_by_analogy": true}], "energy_above_that_mixture_meV_per_atom": 50}, "notes_on_the_results": {"notes": ["DFT reaches this structure both by itself and after a learned potential has taken the relaxation's first steps. No distortion of lower symmetry was looked for, except any that an order of spins or orbitals brings, so the crystal may be unstable against one.", "No other structure of this formula was found to lie lower.", "No lower state came from starting with parallel or opposed spins."]}, "run_times": {"relaxation_and_ground_state": ["The learned potential PET-MAD, first guess at the structure, which DFT may not use (7 atoms): 13 s on 4 vCPUs (Intel Xeon).", "r²SCAN single point, 4 runs (7 atoms): from 9 s (252 k-points, light settings) to 21 s (256 k-points, light settings) on 4 vCPUs (AMD EPYC), summing to 57 s.", "r²SCAN single point, 9 runs: from 12 s (7 atoms, 252 k-points, spin-polarised, light settings) to 18 s (14 atoms, 128 k-points, spin-polarised, light settings) on 16 vCPUs (AMD EPYC), summing to 2.3 min.", "r²SCAN relaxation, 2 runs (7 atoms): 9 s (120 k-points, 5 steps) and 26 s (280 k-points, 10 steps) on 16 vCPUs.", "r²SCAN single point with band energies (7 atoms, 336 k-points, bands at 772 k-points): 19 s on 16 vCPUs (AMD EPYC).", "Together these used 56 vCPU-minutes."]}}